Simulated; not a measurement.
{"formula": "Sr2MgN2", "space_group": "Ibam", "property": "band gap under pressure", "method": {"name": "r²SCAN, from cells of slightly less and more volume with the shape and atoms relaxed, at 0 K", "program": "dft", "known_error": "In our tests of r²SCAN on nine mostly stiff crystals without moments, the gap's dE/d ln V was on average 1.0 eV from the measured one and its dE/dP 7 meV per GPa, though a soft crystal's error per GPa can be many times that."}, "notes": ["The remaining notes are on the crystal's structure and ground state.", "The gap in r²SCAN is typically 20 to 30% too narrow, by our tests."], "caution": "Some of these results are doubtful; see the notes after them.", "values": {"gap_slope_with_pressure_meV_per_GPa": -23.6, "gap_slope_with_log_volume_eV": 1.83, "least_direct_gap_slope_with_log_volume_eV": 1.83, "hydrostatic_bulk_modulus_GPa": 77.7}, "structure": {"cell": {"a": 6.058, "b": 10.223, "c": 5.507}, "sites": [["Sr", "8j", 0.1418, 0.35, 0], ["Mg", "4a", 0, 0, 0.25], ["N", "8j", 0.2138, 0.1029, 0]], "relaxed_in": "r²SCAN", "starting_structure": "a calculated one from the Alexandria database"}, "ground_state": {"method": "r²SCAN", "program": "dft", "energy_above_hull_meV_per_atom": 70, "band_gap_eV": 1.4, "magnetic_order": "none"}, "notes_on_the_results": {"notes": ["With 2% less and more volume (steps of 0.02 in ln V), and the shape and atoms relaxed, the pressure changes by +1.62 and −1.49 GPa, which is a bulk modulus of 77.7 GPa. Each 1% of volume changes a by 0.37%, b by 0.19% and c by 0.44%.", "The r²SCAN gap changes by −38 meV when squeezed and by +36 meV when stretched, so dE/d ln V is 1.83 eV and dE/dP is −23.6 meV per GPa.", "The gap stays direct, so the least direct gap has nearly the same slope.", "In this method a strain lowers the structure's energy, so it is mechanically unstable, and these results are for it with its symmetry kept."]}, "run_times": {"this_property": ["r²SCAN relaxation in a fixed cell, 6 runs (10 atoms, 240 k-points): from 6 s (3 steps) to 10 s (4 steps) on 16 vCPUs (AMD EPYC), summing to 50 s.", "r²SCAN single point with band energies, 3 runs (10 atoms, 72 k-points, bands at 30 k-points): 8 s each on 4 vCPUs (AMD EPYC), summing to 24 s.", "Together these used 15 vCPU-minutes."]}}